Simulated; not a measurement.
{"formula": "Ca2Sn2Bi3", "space_group": "C2/m", "property": "electric field gradients and quadrupole couplings", "method": {"name": "r²SCAN+rVV10", "program": "dft", "known_error": "In our tests on 74 crystals, 83 quadrupole couplings of various elements lay typically 10% from the measured ones, and within 25% four times in five, though small ones can be far off."}, "notes": ["The gradients are for atoms at rest. Vzz is the tensor's principal value of largest size. A coupling is the size of eQVzz/h, for the isotope's tabulated quadrupole moment Q (Stone, IAEA, INDC(NDS)-0833, 2021, and for Bi arXiv:2503.19488). A site's number counts its element's sites in the structure's order. The gradients are calculated with harder PAW data than usual, which can change the gradients at elements other than Bi by about a tenth.", "Spin–orbit coupling is left out, which can move the gradients at and beside Sn and Bi. In our tests it moved some heavy elements' by next to nothing, and Bi's in Bi₂Se₃ by over half."], "caution": "Some of these results are doubtful; see the notes after them.", "values": {"sites": {"Ca": {"Vzz_1e21_V_per_m2": 0.67, "asymmetry": 0.51, "isotope": "43Ca", "quadrupole_coupling_size_MHz": 0.66, "highest_NQR_line_MHz": 0.138}, "Sn": {"Vzz_1e21_V_per_m2": 13.4, "asymmetry": 0.49}, "Bi1": {"Vzz_1e21_V_per_m2": -121, "asymmetry": 0.55, "Vzz_axis": "at 42° to its shortest bond (to Ca)", "isotope": "209Bi", "quadrupole_coupling_size_MHz": 1230, "highest_NQR_line_MHz": 200}, "Bi2": {"Vzz_1e21_V_per_m2": 25.9, "asymmetry": 0.37, "Vzz_axis": "at 42° to its shortest bond (to Sn)", "isotope": "209Bi", "quadrupole_coupling_size_MHz": 264, "highest_NQR_line_MHz": 43.5}}}, "structure": {"cell": {"a": 12.053, "b": 4.439, "c": 9.923, "beta": 121.68}, "sites": [["Ca", "4i", 0.2657, 0, 0.8039], ["Sn", "4i", 0.3181, 0, 0.4817], ["Bi", "2a", 0, 0, 0], ["Bi", "4i", 0.4447, 0, 0.2057]], "relaxed_in": "r²SCAN+rVV10", "starting_structure": "a calculated one from the Alexandria database"}, "ground_state": {"method": "r²SCAN+rVV10", "program": "dft", "energy_above_hull_meV_per_atom": 77, "magnetic_order": "none"}, "notes_on_the_results": {"notes": ["By Löwdin's projections, Bi1's p orbital along the axis of Vzz holds 1.51 electrons, and the two across it 0.95 each on average; Bi2's p orbital along the axis of Vzz holds 1.09 electrons, and the two across it 1.24 each on average. These counts move charge from anions to cations, so they compare only between sites with like neighbours, and to about 0.03 electron. In our tests such counts followed large changes of a gradient, but not always those of about 10%.", "At Ca and Sn, a coarser mesh of k-points may change the gradient by up to a quarter, or by 0.04 × 10²¹ V/m² where it is small."]}, "run_times": {"this_property": ["r²SCAN+rVV10 single point with electric field gradients, 2 runs (7 atoms, 800 eV cutoff): 48 s (810 k-points) and 1.7 min (1,944 k-points) on 16 vCPUs (AMD EPYC).", "r²SCAN+rVV10 single point (7 atoms, 432 k-points): 18 s on 16 vCPUs (AMD EPYC).", "Together these used 44 vCPU-minutes."]}}